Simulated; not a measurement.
{"formula": "Ba7Pt(BO3)6", "space_group": "R-3", "property": "electronic permittivity and Born charges", "method": {"name": "HSE06 perturbation theory, with the ions held, on the structure from r²SCAN", "program": "dft", "known_error": "In our tests of HSE06 on 19 crystals without moments, the electronic permittivity was typically 2% from the measured one, and at worst 35% too low."}, "notes": ["The indices and the reflectance, at normal incidence, hold well below the gap and above the vibrations, and the polarisability is by Clausius and Mossotti's relation. A single permittivity is a mean over directions, and the single index and the reflectance follow from the mean electronic permittivity. The principal indices are listed lowest first, and the birefringence is their spread.", "Tensors have x along a and y in the plane of a and b, and a Born tensor is that of the atom at its site's listed position, with a row for each direction of the field. An element's sites are numbered in the structure's order.", "The structure's stability wasn't tested in HSE06.", "The values leave out spin–orbit coupling.", "The remaining notes are on the crystal's structure and ground state.", "In our tests on compounds of Rh, Ir, Pd, Pt or Au with oxygen or a halogen, the gap in r²SCAN was typically 30 to 50% narrower than HSE06's, which may itself be too wide.", "With spin–orbit coupling a gap in r²SCAN is usually too narrow, so it needn't be nearer the real one than the gap without."], "values": {"electronic_permittivity": 3.25, "refractive_index": 1.8, "principal_refractive_indices": [1.797, 1.797, 1.815], "birefringence": 0.018, "reflectance_below_the_gap": 0.082, "electronic_polarisability_Å3_per_formula_unit": 48.1, "electronic_permittivity_tensor": [[3.23, 0, 0], [0, 3.23, 0], [0, 0, 3.29]], "born_charges_e": [{"site": "Ba1", "mean": 2.75, "tensor": [[2.41, -0.06, 0], [0.06, 2.41, 0], [0, 0, 3.43]]}, {"site": "Ba2", "mean": 2.72, "tensor": [[2.8, 0.41, 0.13], [0.33, 2.84, 0.03], [0.22, -0.2, 2.51]]}, {"site": "Pt", "mean": 2.93, "tensor": [[2.94, -0.3, 0], [0.3, 2.94, 0], [0, 0, 2.9]]}, {"site": "B", "mean": 2.12, "tensor": [[2.25, -0.7, -0.07], [-0.45, 1.26, -1.44], [-0.58, -0.65, 2.84]]}, {"site": "O1", "mean": -2.07, "tensor": [[-2.21, 0.47, -0.32], [0.62, -2.09, 0.7], [-0.32, 0.47, -1.91]]}, {"site": "O2", "mean": -1.74, "tensor": [[-1.19, 0.24, -0.3], [-0.05, -1.63, 1.11], [0.03, 0.77, -2.41]]}, {"site": "O3", "mean": -1.97, "tensor": [[-1.83, -0.1, 0.04], [-0.24, -1.98, -0.23], [-0.21, -0.24, -2.09]]}]}, "structure": {"cell": {"a": 13.09, "c": 9.503}, "sites": [["Ba", "3a", 0, 0, 0], ["Ba", "18f", 0.0347, 0.4668, 0.2995], ["Pt", "3b", 0, 0, 0.5], ["B", "18f", 0.0561, 0.1879, 0.2555], ["O", "18f", 0.0092, 0.2536, 0.2048], ["O", "18f", 0.0261, 0.1481, 0.3964], ["O", "18f", 0.0346, 0.8668, 0.1809]], "relaxed_in": "r²SCAN", "starting_structure": "a guess, made by putting other elements into another crystal's structure, and relaxing or resizing it with learned potentials"}, "ground_state": {"method": "r²SCAN", "program": "dft", "energy_above_hull_meV_per_atom": 0, "magnetic_order": "none"}, "run_times": {"this_property": ["HSE06 single point (32 atoms, 2×2×2 k-mesh): 15 s on 16 vCPUs (AMD EPYC).", "HSE06 DFPT permittivity and Born charges with their ground state (32 atoms, 2×2×2 k-mesh, further k-points of its own for the field's response): 1.7 min on 16 vCPUs (AMD EPYC).", "Together these used 31 vCPU-minutes."]}}